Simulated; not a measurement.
{"formula": "K3Sc3ZrSe8", "space_group": "R-3m", "property": "effective masses", "method": {"name": "r²SCAN+rVV10 without spin–orbit coupling or phonons, as the bare bands' conductivity masses, averaged over each edge's carriers at 300 K", "program": "The DFT code and BoltzTraP2 26.3.1", "known_error": "In our tests against HSE06 with spin–orbit coupling, r²SCAN's mean masses were 8% off for the electrons of 12 semiconductors and 13% off for the holes of nine, which were mostly too light."}, "notes": ["A carrier's mass is the harmonic mean over directions.", "The distance to the next band is the least at one k-point, among the states within 0.1 eV of the edge.", "Spin–orbit coupling splits a degenerate valence top, and can make the holes' density-of-states mass lighter.", "The remaining notes are on the crystal's structure and ground state.", "The gap in r²SCAN+rVV10 is typically 20 to 30% too narrow, by our tests."], "structure": {"cell": {"a": 7.825, "c": 22.935}, "sites": [["K", "9d", 0.5, 0, 0.5], ["Sc", "9e", 0.5, 0, 0], ["Zr", "3a", 0, 0, 0], ["Se", "6c", 0, 0, 0.2679], ["Se", "18h", 0.1666, 0.8334, 0.0657]], "relaxed_in": "r²SCAN+rVV10", "starting_structure": "a calculated one from the Alexandria database"}, "values": {"electron_mass_mₑ": 0.89, "electron_masses_by_direction_mₑ": {"in the ab plane": 0.73, "along c": 1.6}, "electron_density_of_states_mass_mₑ": 0.86, "effective_density_of_conduction_states_at_300_K_per_cm3": 2e+19, "conduction_bottom_at": "Γ", "distance_to_the_next_conduction_band_eV": 0.08, "hole_mass_mₑ": 0.56, "hole_masses_by_direction_mₑ": {"in the ab plane": 0.38, "along c": 7.7}, "hole_density_of_states_mass_mₑ": 1.4, "effective_density_of_valence_states_at_300_K_per_cm3": 4.2e+19, "valence_top_at": "Γ", "distance_to_the_next_valence_band_eV": 0.0}, "ground_state": {"method": "r²SCAN+rVV10", "program": "dft", "energy_above_hull_meV_per_atom": 1, "magnetic_order": "none"}, "notes_on_the_results": {"notes": ["Two bands meet at the valence top, to within 5 meV."]}, "run_times": {"this_property": ["r²SCAN+rVV10 single point with band energies, 6 runs (15 atoms, 25 k-points): from 8 s (bands at 24 k-points) to 42 s (bands at 320 k-points) on 16 vCPUs, summing to 2.3 min.", "BoltzTraP2, band interpolation and Boltzmann transport (15 atoms, 5 bands, 426 irreducible k-points): 14 s on 4 vCPUs (AMD EPYC).", "Together these used 38 vCPU-minutes."]}}